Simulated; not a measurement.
{"formula": "Na3Nd2YTe6", "space_group": "C2/m", "property": "Bader charges", "method": {"name": "r²SCAN+rVV10, with Bader's analysis of the density", "program": "our DFT code", "known_error": "In our tests on ten compounds of lanthanides with 4f in the core, our DFT code's charge on the lanthanide was 0.03 to 0.08 e higher than VASP's, and no other element's differed by more."}, "notes": ["A Bader charge is not an oxidation state: in a salt it's usually smaller, and in an alloy it also counts how the atoms share the space.", "Our own script averages the atoms' charges, and gives any maximum of the density on a bond between two like atoms of a non-metal or metalloid to those atoms.", "The values leave out spin–orbit coupling.", "The remaining notes are on the crystal's structure and ground state.", "Nd is calculated as trivalent, with its 4f electrons held in the core, so their moment and levels are left out. Its PAW file is pslibrary's, regenerated with an added f projector that was set by agreement with VASP.", "The gap in r²SCAN+rVV10 is typically 20 to 30% too narrow, by our tests.", "With spin–orbit coupling a gap in r²SCAN+rVV10 is usually too narrow, so it needn't be nearer the real one than the gap without.", "The ground state's values with spin–orbit coupling are our DFT code's without it, plus the changes that VASP finds in r²SCAN, since our DFT code can't add it with our PAW files that hold 4f electrons in the core."], "caution": "The crystal's structure or ground state is in some doubt; see the notes after the results.", "structure": {"cell": {"a": 7.755, "b": 13.431, "c": 7.872, "beta": 109.19}, "sites": [["Na", "2a", 0, 0, 0], ["Na", "4g", 0, 0.3311, 0], ["Nd", "4h", 0, 0.1664, 0.5], ["Y", "2d", 0, 0.5, 0.5], ["Te", "4i", 0.2543, 0, 0.7406], ["Te", "8j", 0.2433, 0.3369, 0.7407]], "relaxed_in": "r²SCAN+rVV10", "starting_structure": "a calculated one from the Alexandria database"}, "values": {"mean_charges_e": {"Na": 0.86, "Nd": 1.78, "Y": 1.88, "Te": -1.33}, "mean_basin_volumes_Å3": {"Na": 10.1, "Nd": 21.2, "Y": 16.6, "Te": 49.6}}, "ground_state": {"method": "r²SCAN+rVV10", "program": "our DFT code", "energy_above_hull_meV_per_atom": 2, "magnetic_order_without_4f_moments": "none"}, "notes_on_the_results": {"notes": ["The remaining notes are on the crystal's structure and ground state.", "The ground state's band edges weren't searched for again with spin–orbit coupling, so its gap with that may be too wide."]}, "run_times": {"this_property": ["Our DFT code, r²SCAN+rVV10 single point with Bader charges (12 atoms, 96 k-points): 7 s on 16 vCPUs (AMD EPYC)."]}}